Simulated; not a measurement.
{"formula": "C14H16CuF6N8O6S2", "space_group": "P-1", "property": "effective masses", "method": {"name": "r²SCAN+rVV10 without spin–orbit coupling or phonons, as the bare bands' conductivity masses, averaged over each edge's carriers at 300 K", "program": "The DFT code and BoltzTraP2 26.3.1"}, "notes": ["A carrier's mass is the harmonic mean over directions.", "The distance to the next band is the least at one k-point, among the states within 0.1 eV of the edge.", "A density-of-states mass is that of one band with both spins which would hold as many carriers.", "The moments are held in their order, which a real crystal may have lost at 300 K. Another order, even of nearly the same energy, can halve or double a heavy mass.", "Values are capped at 50 mₑ. A heavier mass is only rough, and the interpolation's noise can make it far too light.", "Coordinates of k are in the reciprocal axes of the conventional cell.", "The remaining notes are on the crystal's structure and ground state.", "Without a U, the gap in r²SCAN+rVV10 of a compound with moments on an open d shell can be several times too narrow.", "r²SCAN+rVV10 can choose the wrong magnetic order, or give one to a crystal that really has none."], "caution": "Some of these results are doubtful; see the notes after them.", "structure": {"cell": {"a": 8.231, "b": 8.637, "c": 9.546, "alpha": 111.93, "beta": 92.03, "gamma": 116.87}, "sites": [["Cu", "1a", 0, 0, 0], ["C", "2i", 0.0723, 0.9185, 0.6809], ["C", "2i", 0.1713, 0.0104, 0.5936], ["C", "2i", 0.2444, 0.2049, 0.687], ["C", "2i", 0.2841, 0.6135, 0.3792], ["C", "2i", 0.4297, 0.2309, 0.1083], ["C", "2i", 0.4239, 0.7784, 0.8237], ["C", "2i", 0.4877, 0.0592, 0.2027], ["O", "2i", 0.034, 0.3235, 0.1261], ["O", "2i", 0.074, 0.6439, 0.1953], ["O", "2i", 0.3144, 0.5702, 0.0973], ["N", "2i", 0.0845, 0.0486, 0.8188], ["N", "2i", 0.1908, 0.2219, 0.8203], ["N", "2i", 0.2633, 0.0854, 0.0955], ["N", "2i", 0.302, 0.9832, 0.1543], ["H", "2i", -0.0049, 0.7674, 0.6532], ["H", "2i", 0.1837, 0.9439, 0.4772], ["H", "2i", 0.2191, 0.3457, 0.914], ["H", "2i", 0.1976, 0.8582, 0.1513], ["H", "2i", 0.3273, 0.3307, 0.6683], ["H", "2i", 0.2749, 0.6845, 0.8019], ["H", "2i", 0.4365, 0.3345, 0.0683], ["H", "2i", 0.4577, 1.0085, 0.7504], ["S", "2i", 0.1631, 0.5281, 0.1767], ["F", "2i", 0.1605, 0.5922, 0.4676], ["F", "2i", 0.3675, 0.5143, 0.3876], ["F", "2i", 0.4146, 0.8002, 0.438]], "relaxed_in": "r²SCAN+rVV10", "starting_structure": "a measured one from the Crystallography Open Database"}, "values": {"electron_mass_mₑ": "over 50", "electron_masses_by_direction_mₑ": {"at 8° from c": "over 50", "at 16° from the normal to the bc plane": "over 50", "at 17° from the normal to the ac plane": "over 50"}, "electron_density_of_states_mass_mₑ": 15, "effective_density_of_conduction_states_at_300_K_per_cm3": 1.5e+21, "conduction_bottom_at": "Γ", "distance_to_the_next_conduction_band_of_its_spin_eV": 2.55, "distance_to_the_conduction_bottom_of_the_other_spin_eV": 2.51, "hole_mass_mₑ": "over 50", "hole_masses_by_direction_mₑ": {"at 8° from [101]": 34, "at 16° from [10−1]": "over 50", "normal to the ac plane": "over 50"}, "hole_density_of_states_mass_mₑ": 9.6, "effective_density_of_valence_states_at_300_K_per_cm3": 7.5e+20, "valence_top_at": "zone-boundary point k = (0, 0.5, −0.5)", "distance_to_the_next_valence_band_of_its_spin_eV": 0.35, "distance_to_the_valence_top_of_the_other_spin_eV": 0.3}, "ground_state": {"method": "r²SCAN+rVV10", "program": "dft", "energy_above_hull_meV_per_atom": 304, "magnetic_order": "ferromagnetic", "kind_of_order_is_decided_in_this_method": false}, "notes_on_the_results": {"notes": ["Electrons, whose edge lies at Γ: 640 mₑ at 8° from c, 2000 at 16° from the normal to the bc plane and 6100 at 17° from the normal to the ac plane, with a harmonic mean of 1300. Their density-of-states mass, that of one band with both spins which would hold as many carriers as all their valleys do, is 15.0 mₑ. At the edge's own wavevector, the next band of its spin lies 2.56 eV higher. Among the states within 0.1 eV of the edge, that vertical distance falls to about 2.55 eV. The other spin's edge lies about 2.51 eV higher.", "Holes, whose edge lies at the zone-boundary point k = (0, 0.5, −0.5): 33.5 mₑ at 8° from [101], 59 at 16° from [10−1] and 5200 normal to the ac plane, with a harmonic mean of 64. Their density-of-states mass, that of one band with both spins which would hold as many carriers as all their valleys do, is 9.61 mₑ. At the edge's own wavevector, the next band of its spin lies 0.46 eV lower. Among the states within 0.1 eV of the edge, that vertical distance falls to about 0.35 eV. The other spin's edge lies about 0.30 eV lower.", "HSE06 puts the valence top at zone-boundary point k = (0.5, −0.5, 0.5), so the holes' masses may differ from these.", "The gap of these bands, 2.04 eV, is well under HSE06's, 4.06, but HSE06 can overstate the gaps of such compounds, so either may be the nearer.", "The remaining notes are on the crystal's structure and ground state.", "Its volume ends 8% smaller than in the measured structure from which it began. The calculation leaves out thermal and zero-point expansion.", "The magnetic order is undecided, since the lowest states are too close to rank with confidence. The spins lie 8.2 Å or more apart and hardly couple, so they would be paramagnetic at all but the lowest temperatures."], "on_the_method": {"known_error": "We have no test on magnets or on crystals of molecules or on bands as narrow as its electrons' and holes', whose masses depend strongly on the functional, and whose real carriers often hop as small polarons."}}, "run_times": {"this_property": ["r²SCAN+rVV10 single point with band energies, 4 runs (53 atoms, 80 k-points, spin-polarised): from 56 s (bands at 51 k-points) to 2.5 min (bands at 320 k-points) on 16 vCPUs (AMD EPYC), summing to 6.0 min.", "BoltzTraP2, band interpolation and Boltzmann transport (53 atoms, 7 bands, 58 irreducible k-points): 3 s on 4 vCPUs (Intel Xeon).", "Together these used 96 vCPU-minutes."]}}